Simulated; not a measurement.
{"formula": "Mn10Ge3Si3", "space_group": "P-62m", "property": "relaxed structure and formation energy", "method": {"name": "r²SCAN", "program": "dft", "known_error": "On magnetic metals in our tests, it missed measured formation enthalpies by 0.08 eV per atom and volumes by 2% on average. Its competing phases and elements may have used one too. Put on one zero, their energies agreed within 0.13 meV per atom in nine of ten, but about one magnetic run in fifty ended in another state."}, "notes": ["A learned potential took the relaxation's first steps, and DFT finished it. No distortion of lower symmetry was looked for, except any that an order of spins or orbitals brings, so the crystal may be unstable against one.", "The hull is built from a list of measured and predicted phases of these elements, in the same method. Most of those were relaxed by a learned potential and then loosely by DFT, which in a few left the potential's cell as it was.", "In our tests the cohesive energies of 22 transition metals missed by 0.4 eV per atom on average, and a compound carries its elements' errors in proportion.", "The states at the Fermi level are averaged over about 0.1 eV.", "A label such as Mn1 counts that element's sites, in the structure's order.", "Our list of phases has no other structure of this formula, so none was compared.", "The relaxed crystal is itself among the listed phases, one from the Materials Project.", "r²SCAN can give a metal moments that are too large, or that the real one lacks, and can choose the wrong order.", "r²SCAN's large moments on Mn made several metals' volumes over 5% too large in our tests."], "structure": {"cell": {"a": 7.067, "c": 4.914}, "sites": [["Mn", "3f", 0.2417, 0, 0], ["Mn", "3g", 0.7566, 0, 0.5], ["Mn", "4h", "1/3", "2/3", 0.2547], ["Ge", "3f", 0.6009, 0, 0], ["Si", "3g", 0.3961, 0, 0.5]], "relaxed_in": "r²SCAN", "before_relaxation": {"source": "a calculated one from the Materials Project", "space_group": "P-62m", "cell": {"a": 7.019, "c": 4.885}, "sites": [["Mn", "3f", 0.2435, 0, 0], ["Mn", "3g", 0.7569, 0, 0.5], ["Mn", "4h", "1/3", "2/3", 0.2558], ["Ge", "3f", 0.6018, 0, 0], ["Si", "3g", 0.395, 0, 0.5]]}}, "values": {"formation_energy_eV_per_atom": -0.273, "energy_above_hull_meV_per_atom": 13, "cohesive_energy_eV_per_atom": 3.89, "band_gap_eV": 0.0, "states_at_fermi_level_per_eV_per_atom": 0.37, "unenhanced_sommerfeld_coefficient_mJ_per_K2_per_mol_of_atoms": 0.87, "density_g_per_cm3": 6.65, "volume_Å3_per_atom": 13.28, "magnetic_order": "ferromagnetic", "kind_of_order_is_decided_in_this_method": true, "net_moment_μB_per_formula_unit": 29.11, "dimensions_of_bonding": 3, "is_polar": false, "nearest_neighbours_Å": {"Mn–Mn": 2.41, "Mn–Si": 2.45, "Mn–Ge": 2.46}, "neighbours": {"Mn1": "3 Ge (2 at 2.46 and 1 at 2.54 Å), 2 Si at 2.69 Å and 10 Mn (2 at 2.96, 4 at 3.00 and 4 at 3.01 Å)", "Mn2": "3 Si (2 at 2.45 and 1 at 2.55 Å), 2 Ge at 2.69 Å and 10 Mn (6 at 2.98 and 4 at 3.00 Å)", "Mn3": "8 Mn (2 at 2.41 to 2.50 and 6 at 2.98 to 3.01 Å), 3 Si at 2.48 Å and 3 Ge at 2.50 Å", "Ge": "9 Mn at 2.46 to 2.69 Å and 2 Si at 2.85 Å", "Si": "9 Mn at 2.45 to 2.69 Å and 2 Ge at 2.85 Å"}, "shortest_distances_of_other_pairs_Å": {"Ge–Ge": 3.74, "Si–Si": 3.76}, "lowest_mixture_of_other_formulas": [{"formula": "Mn5Ge3", "space_group": "P6_3/mcm", "share_of_atoms": 0.5, "formation_energy_eV_per_atom": -0.193, "structure_is_from": "the Materials Project"}, {"formula": "Mn5Si3", "space_group": "P6_3/mcm", "share_of_atoms": 0.5, "formation_energy_eV_per_atom": -0.378, "structure_is_from": "the Materials Project"}], "energy_above_that_mixture_meV_per_atom": 13}, "notes_on_the_results": {"notes": ["The formation energy is relative to antiferromagnetic δ-Mn (lower in r²SCAN than its usual form), diamond Ge and diamond Si."]}, "run_times": {"relaxation_and_ground_state": ["The learned potential PET-OMat, first guess at the structure, which DFT may not use (16 atoms): 8 s on 4 vCPUs (Intel Xeon).", "r²SCAN single point, 14 runs (16 atoms, spin-polarised): from 13 s (80 k-points) to 2.5 min (216 k-points, light settings) on 4 vCPUs, summing to 15 min.", "r²SCAN single point, 3 runs (16 atoms, 288 k-points, spin-polarised, light settings): 28 to 31 s each on 16 vCPUs (Intel Xeon), summing to 88 s.", "r²SCAN relaxation, 2 runs (16 atoms, 216 k-points, spin-polarised, 6 steps): 74 to 87 s each on 4 vCPUs (Intel Xeon).", "r²SCAN relaxation (16 atoms, 216 k-points, spin-polarised, 6 steps): 5 s on one H100 GPU.", "r²SCAN single point with band energies (16 atoms, 490 k-points, bands at 120 k-points, spin-polarised): 2.2 min on 4 vCPUs (AMD EPYC 9R45).", "Together these used 1.7 vCPU-hours and 5 s of an H100."]}}